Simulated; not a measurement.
{"formula": "Li7TaO6", "space_group": "R3", "property": "point defect", "of": {"defect": "F on O's site", "site": ["O", "9b", 0.0487, 0.6766, 0.0949]}, "method": {"name": "HSE06 supercell at one k-point, with the atoms held where r²SCAN left them after a search in PBEsol, and corrected for its size", "program": "VASP 6.6.1, with our DFT code for the band gap and the permittivities, and pydefect 0.10.1 for the correction", "known_error": "Twenty donors' levels were 0.13 eV from measured ones on average, but the eight deeper than 0.1 eV were 0.3 off and the worst 1.2."}, "notes": ["Charges from +1 to −1 were calculated, in a supercell of 84 atoms whose images lie 9.7 Å apart. There, at one mean-value k-point, away from Γ, VASP relaxed eleven defect structures with PBEsol, and then, with r²SCAN, the best at each charge that the defect held. A relaxation stops, often at its first step in the second functional, once it is predicted to gain under 4 meV more in the first or 8 meV in the second, and that gain is counted. One that runs out of steps may have up to 50 meV left. The size correction (after Kumagai and Oba) uses a static permittivity of 11.4 to 14.2 by axis. Of two sites it is on the one that is lowest at a charge of +1, by 0.03 eV in PBEsol. Its other charges were started only there, and on another site its levels may differ.", "Only the nearest neighbours are listed, so longer bonds may be left out.", "In such a compound of Ta, HSE06's gap may be too wide as well as too narrow, and the levels' depths err with it.", "The remaining notes are on the crystal's structure and ground state.", "In a wide-gap oxide of Ti, V, Nb, Ta, Mo or W, the gap in r²SCAN is typically 0 to 15% below the measured edge of absorption, by our tests."], "values": {"host_band_gap_eV": 6.1, "stable_charges": [1, 0], "transition_levels": [{"charges": "+1/0", "above_valence_band_eV": 5.17, "below_conduction_band_eV": 0.93}]}, "structure": {"cell": {"a": 5.516, "c": 14.574}, "sites": [["Li", "3a", 0, 0, 0], ["Li", "9b", 0.0059, 0.3893, 0.4619], ["Li", "9b", 0.0163, 0.7291, 0.564], ["Ta", "3a", 0, 0, 0.3475], ["O", "9b", 0.0487, 0.6766, 0.0949], ["O", "9b", 0.0555, 0.3539, 0.932]], "relaxed_in": "r²SCAN", "starting_structure": "a calculated one from the Materials Project"}, "ground_state": {"method": "r²SCAN", "program": "our DFT code", "energy_above_hull_meV_per_atom": 35, "magnetic_order": "none"}, "notes_on_the_results": {"notes": ["VASP then ran HSE06 on three of the defect's structures and on the perfect cell, with the atoms held. Those are the states that were stable in r²SCAN or might become so, and the hybrid hasn't tested any other charge. The valence-band top is the perfect cell's highest level, moved by r²SCAN's step from its k-point to the true top, and the gap of 6.1 eV is HSE06's by our DFT code. These values leave out spin–orbit coupling, which narrows the ground state's gap by 0.05 eV.", "As the Fermi level rises through the gap, the defect's charge goes from +1 to 0. (+1/0) lies 5.17 eV above the valence-band top and 0.93 eV below the conduction-band bottom. No negative state was found to be stable in the gap (though the crossing (0/−1) lies only 0.23 eV inside the conduction band).", "Counting from the valence-band top, the study from r²SCAN's energies, in the same gap, has (+1/0) at 5.22 eV.", "At a charge of +1, it has 4 Li at 1.85 to 2.04 Å and 1 Ta at 2.29 Å, where O had 4 Li at 1.86 to 2.01 Å and 1 Ta at 1.98 Å. At a charge of 0, with one unpaired electron and 86% of the atoms' spin on one Ta, it has 4 Li at 1.82 to 2.05 Å and 1 Ta at 2.31 Å, where O had 4 Li at 1.86 to 2.01 Å and 1 Ta at 1.98 Å."]}, "run_times": {"this_property": ["Our DFT code, HSE06 single point with band energies (14 atoms, 50 k-points, bands at 4 k-points): 29 s on 16 vCPUs (AMD EPYC).", "Our DFT code, r²SCAN single point with band energies (14 atoms, 196 k-points, bands at 4 k-points): 10 s on 4 vCPUs (AMD EPYC).", "Our DFT code, r²SCAN DFPT Γ-point phonons, permittivity and Born charges with their ground state (14 atoms, 4×4×4 k-mesh, further k-points of its own for the field's response): 13 s on 16 vCPUs (AMD EPYC).", "pydefect, finite-size charge corrections, 12 runs: 2 to 3 s each on 4 vCPUs, summing to 25 s.", "Its runs, timed or not, include those on the perfect crystal, and the semilocal search for the defect's structures."]}}